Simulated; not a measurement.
{"formula": "Ba3Fe2PtO9", "space_group": "C2/m", "property": "surface energy and work function", "of": {"face": "(1 0 0)", "terminations": ["Fe, with Ba2O6 at 1.08 Å beneath it as cut", "Fe, with Ba2O6 at 1.13 Å beneath it as cut"]}, "method": {"name": "r²SCAN on a slab", "program": "dft", "known_error": "In our r²SCAN tests on four faces of Fe and Ni, work functions were 0.25 to 1.0 eV too low, and Fe's mean surface energy matched measurement; other magnets' are untested."}, "notes": ["The slab was started in the crystal's magnetic order, and no other was tried at the face.", "The surface stress is rough: in our test on one face of a metal, it went from 0.8 to 1.9 N/m with the mesh and the thickness.", "The moments are sizes, for each element's outermost atoms, however deep those lie. Each is within a sphere whose radius is about 0.4 of its atom's shortest bond, so a change in that bond at the face changes the value by that alone.", "The cut parts a slightly buckled plane of atoms, and a face that ends in the whole plane can have very different values.", "The cut breaks 21.8 Ba–O (2.78 to 2.84 Å) and 10.9 Fe–O (1.97 to 2.12 Å) bonds per nm², for the two new faces together.", "The slab's two sides differ, so its energy and stress are their means, and any pair of numbers is in the order of the terminations.", "The slab's atoms weren't shaken in DFT, so any distortion that orders the orbitals at the face may have been missed. In our tests with a U on six faces whose ions have a choice of orbitals, shaking lowered two surface energies, by 12 and 23%.", "The slab is bare and stoichiometric. A learned potential (PET-OMat) chose its cut and starting positions, from which r²SCAN relaxed it, with its middle held. A reconstruction may have been missed, and no other thickness was tried.", "The values leave out spin–orbit coupling.", "The remaining notes are on the crystal's structure and ground state.", "Without a U, r²SCAN can turn an insulating oxide or halide with moments into a metal.", "r²SCAN can give a metal moments that are too large, or that the real one lacks, and can choose the wrong order."], "caution": "Some of these results are doubtful; see the notes after them.", "structure": {"cell": {"a": 16.879, "b": 5.619, "c": 9.789, "beta": 124.99}, "sites": [["Ba", "2a", 0, 0, 0], ["Ba", "2d", 0, 0.5, 0.5], ["Ba", "4i", 0.1666, 0, 0.5004], ["Ba", "4i", 0.3321, 0, 0.0006], ["Fe", "4i", 0.0782, 0, 0.7452], ["Fe", "4i", 0.416, 0, 0.7546], ["Pt", "4i", 0.2522, 0, 0.2528], ["O", "2b", 0, 0.5, 0], ["O", "2c", 0, 0, 0.5], ["O", "4i", 0.1686, 0, 0.0014], ["O", "4i", 0.3373, 0, 0.5062], ["O", "8j", 0.0041, 0.2367, 0.7493], ["O", "8j", 0.164, 0.2418, 0.7481], ["O", "8j", 0.1663, 0.2491, 0.2507]], "relaxed_in": "r²SCAN", "starting_structure": "a calculated one from the Alexandria database", "slab": {"atoms": 120, "thickness_A": 13.8, "surface_cell": {"a": 5.62, "b": 19.58, "gamma": 90.0}}}, "values": {"mean_surface_energy_J_per_m2": 1.07, "work_function_eV": [4.72, 3.56], "mean_tensile_surface_stress_averaged_over_directions_N_per_m": -1.3, "outer_atoms_move_out_from_slab_middle_A": [{"Fe": -0.36}, {"Fe": -0.42}], "moment_within_spheres_of_topmost_atoms_μB": [{"Fe": 1.48}, {"Fe": 3.22}], "their_moment_within_spheres_in_the_crystal_μB": [{"Fe": 2.93}, {"Fe": 3.6}]}, "ground_state": {"method": "r²SCAN", "program": "dft", "energy_above_hull_meV_per_atom": 74, "magnetic_order": "antiferromagnetic", "kind_of_order_is_decided_in_this_method": false}, "notes_on_the_results": {"notes": ["Relaxing moves O atoms by up to 1.1 Å, so the values are of a face that has rearranged, and may no longer end as it was cut.", "In r²SCAN+U (U = 2.5 eV on Fe) the crystal is a metal. Here it's relaxed and cut without the U, which our slabs keep only for closed shells, or for magnets with a clear gap. The slab's d or f electrons may still have settled in other orbitals than the crystal's, which isn't checked directly.", "Another cut of this face gives 1.07 J/m², as the mean of its two sides.", "The remaining notes are on the crystal's structure and ground state.", "The crystal's relaxation began in space group P-3m1 with 15 atoms in the primitive cell, and didn't keep that symmetry.", "Another structure of this formula, one built by analogy with a form of Ba₃Fe₂TiO₉, in space group P6_3mc, lies 71 meV per atom below the crystal.", "The magnetic order is undecided, since the lowest states are too close to rank with confidence.", "Against the structure on which the magnetic orders were first compared, the lowest one's relaxation shifts atoms by up to 0.10 Å."]}, "run_times": {"this_property": ["The learned potential PET-OMat, first guess at the structure, which DFT may not use (60 atoms): 7 s on 4 vCPUs (Intel Xeon).", "The learned potential PET-OMat, screening and relaxations of candidate slabs, 5 runs: from 17 s (at most 96 atoms) to 8.9 min (at most 156 atoms, 4 faces) on 16 vCPUs (AMD EPYC), summing to 21 min.", "r²SCAN relaxation in a fixed cell (120 atoms, 21 k-points, spin-polarised, cell with vacuum, 19 steps): 44 min on 32 vCPUs (Intel Xeon).", "r²SCAN relaxation in a fixed cell, 4 runs (spin-polarised, cell with vacuum): from 6.3 min (60 atoms, 49 k-points, 11 steps) to 26 min (120 atoms, 14 k-points, 10 steps) on 16 vCPUs, summing to 61 min.", "r²SCAN single point (120 atoms, 40 k-points, spin-polarised, cell with vacuum): 13 min on 32 vCPUs (Intel Xeon).", "r²SCAN single point, 8 runs (spin-polarised): from 3.9 min (60 atoms, 300 k-points) to 25 min (120 atoms, 30 k-points, cell with vacuum) on 16 vCPUs, summing to 87 min.", "Together these used 75 vCPU-hours.", "These runs were for 5 cuts of its faces together."]}}